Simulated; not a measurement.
{"formula": "BaIr2B2", "space_group": "I4/mmm", "property": "surface energy and work function", "of": {"face": "(1 0 3)", "termination": "Ir, with B at 0.55 Å beneath it as cut"}, "method": {"name": "r²SCAN on a slab", "program": "dft", "known_error": "In our r²SCAN tests, work functions were 0.2 eV too low on average and up to 0.7 (37 faces of 16 crystals), and five elements' mean surface energies within 21% of measurement; compounds' are untested."}, "notes": ["Those differ slightly, which adds to the error of any difference between the runs, and can by itself fail a check.", "The surface stress is rough: in our test on one face of a metal, it went from 0.8 to 1.9 N/m with the mesh and the thickness.", "The slab is bare and stoichiometric. A learned potential (PET-OMat) chose its cut and starting positions, from which r²SCAN relaxed it. A reconstruction may have been missed, and no other thickness was tried.", "The values leave out spin–orbit coupling."], "values": {"surface_energy_J_per_m2": 1.36, "work_function_eV": 3.32, "tensile_surface_stress_averaged_over_directions_N_per_m": -0.7, "outer_atoms_move_out_from_slab_middle_A": {"Ir": -0.43}}, "structure": {"cell": {"a": 3.936, "c": 11.466}, "sites": [["Ba", "2a", 0, 0, 0], ["Ir", "4d", 0, 0.5, 0.25], ["B", "4e", 0, 0, 0.3174]], "relaxed_in": "r²SCAN", "starting_structure": "a calculated one from the Materials Project", "slab": {"atoms": 30, "thickness_A": 16.5, "surface_cell": {"a": 3.94, "b": 8.46, "gamma": 103.4}}}, "ground_state": {"method": "r²SCAN", "program": "dft", "energy_above_hull_meV_per_atom": 0, "magnetic_order": "none"}, "notes_on_the_results": {"notes": ["The cut breaks 18.5 Ba–Ir (3.48 Å), 12.3 Ba–B (3.48 Å), 6.2 Ir–B (2.11 Å), 6.2 Ir–Ir (2.78 Å) and 3.1 Ba–Ba (3.94 Å) bonds per nm², besides 6.2 Ba–B (3.64 Å) contacts, for the two new faces together.", "Another cut of this face gives 1.44 J/m²."]}, "run_times": {"this_property": ["The learned potential PET-OMat, first guess at the structure, which DFT may not use (5 atoms): 11 s on 4 vCPUs (AMD EPYC).", "The learned potential PET-OMat, screening and relaxations of candidate slabs, 3 runs (at most 112 atoms): from 33 s (1 face) to 2.4 min (12 faces) on 16 vCPUs, summing to 3.5 min.", "r²SCAN relaxation in a fixed cell, 4 runs (cell with vacuum): from 32 s (30 atoms, 49 k-points, 5 steps) to 2.6 min (60 atoms, 25 k-points, 7 steps) on 16 vCPUs (AMD EPYC), summing to 4.9 min.", "r²SCAN single point (30 atoms, 100 k-points, cell with vacuum): 69 s on 16 vCPUs (AMD EPYC).", "r²SCAN single point, 5 runs: from 18 s (10 atoms, 1,200 k-points) to 2.5 min (60 atoms, 49 k-points, cell with vacuum) on 16 vCPUs (AMD EPYC), summing to 5.1 min.", "r²SCAN single point, 2 runs (5 atoms): 73 s (3,528 k-points) and 87 s (2,352 k-points) on 4 vCPUs (AMD EPYC).", "Together these used 4.1 vCPU-hours.", "These runs were for 4 cuts of its faces together."]}}